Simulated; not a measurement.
{"formula": "InZrTe", "space_group": "P4/nmm", "property": "electric field gradients and quadrupole couplings", "method": {"name": "r²SCAN", "program": "dft", "known_error": "In our tests on 74 crystals, 83 quadrupole couplings of various elements lay typically 10% from the measured ones, and within 25% four times in five, though small ones can be far off."}, "notes": ["The gradients are for atoms at rest. Vzz is the tensor's principal value of largest size. A coupling is the size of eQVzz/h, for the isotope's tabulated quadrupole moment Q (Stone, IAEA, INDC(NDS)-0833, 2021).", "Spin–orbit coupling is left out, which can move the gradients at and beside In and Te. In our tests it moved some heavy elements' by next to nothing, and Bi's in Bi₂Se₃ by over half."], "caution": "Some of these results are doubtful; see the notes after them.", "structure": {"origin_choice": 2, "cell": {"a": 4.038, "c": 8.953}, "sites": [["In", "2a", 0.75, 0.25, 0], ["Zr", "2c", 0.25, 0.25, 0.2708], ["Te", "2c", 0.25, 0.25, 0.6232]], "relaxed_in": "r²SCAN", "starting_structure": "a calculated one from the Alexandria database"}, "values": {"sites": {"In": {"Vzz_1e21_V_per_m2": -12.3, "asymmetry": 0.0, "Vzz_axis": "along c", "isotope": "115In", "quadrupole_coupling_size_MHz": 230, "highest_NQR_line_MHz": 38.3}, "Zr": {"Vzz_1e21_V_per_m2": -3.21, "asymmetry": 0.0, "isotope": "91Zr", "quadrupole_coupling_size_MHz": 13.7, "highest_NQR_line_MHz": 4.1}, "Te": {"Vzz_1e21_V_per_m2": 1.09, "asymmetry": 0.0}}}, "ground_state": {"method": "r²SCAN", "program": "dft", "energy_above_hull_meV_per_atom": 55, "magnetic_order": "none"}, "notes_on_the_results": {"notes": ["By Löwdin's projections, In's p orbital along the axis of Vzz holds 0.92 electrons, and the two across it 0.67 each on average. These counts move charge from anions to cations, so they compare only between sites with like neighbours, and to about 0.03 electron. In our tests such counts followed large changes of a gradient, but not always those of about 10%.", "At Zr and Te, a coarser mesh of k-points may change the gradient by up to a quarter, or by 0.04 × 10²¹ V/m² where it is small."]}, "run_times": {"this_property": ["r²SCAN single point with electric field gradients (6 atoms, 2,700 k-points): 11 s on 16 vCPUs (AMD EPYC).", "r²SCAN single point with electric field gradients (6 atoms, 1,210 k-points): 22 s on 4 vCPUs (AMD EPYC).", "r²SCAN single point (6 atoms, 576 k-points): 14 s on 4 vCPUs (AMD EPYC).", "Together these used 5.3 vCPU-minutes."]}}